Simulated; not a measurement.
{"formula": "CuP10", "space_group": "P-1", "property": "Bader charges", "method": {"name": "r²SCAN+rVV10, with Bader's analysis of the density", "program": "our DFT code", "known_error": "In our tests on over 100 crystals, our DFT code's and VASP's mean charges of an element differed by 0.01 e in the median, and by about 0.3 e at most, in perchlorates, where our DFT code's match a calculation with all the electrons."}, "notes": ["Sites are numbered by element in the order of the structure's list, and are given only where an element's atoms differ by 0.05 e or more.", "A Bader charge is not an oxidation state: in a salt it's usually smaller, and in an alloy it also counts how the atoms share the space.", "Our own script averages the atoms' charges, and gives any maximum of the density on a bond between two like atoms of a non-metal or metalloid to those atoms.", "The remaining notes are on the crystal's structure and ground state.", "The gap in r²SCAN+rVV10 is typically 20 to 30% too narrow, by our tests."], "structure": {"cell": {"a": 7.114, "b": 11.495, "c": 11.83, "alpha": 68.08, "beta": 83.5, "gamma": 84.02}, "sites": [["Cu", "2i", 0.2294, 0.1176, 0.468], ["Cu", "2i", 0.2262, 0.823, 0.7524], ["P", "2i", 0.0542, 0.3203, 0.9201], ["P", "2i", 0.0547, 0.5482, 0.6916], ["P", "2i", 0.0619, 0.8305, 0.462], ["P", "2i", 0.0672, 0.1018, 0.2005], ["P", "2i", 0.1626, 0.8968, 0.2638], ["P", "2i", 0.1672, 0.6307, 0.5004], ["P", "2i", 0.1725, 0.1276, 0.0086], ["P", "2i", 0.1848, 0.355, 0.7338], ["P", "2i", 0.2258, 0.4393, 0.9776], ["P", "2i", 0.2491, 0.2044, 0.259], ["P", "2i", 0.2504, 0.9054, 0.5453], ["P", "2i", 0.239, 0.6117, 0.795], ["P", "2i", 0.4796, 0.4271, 0.2918], ["P", "2i", 0.4892, 0.6497, 0.0567], ["P", "2i", 0.4766, 0.9063, 0.2677], ["P", "2i", 0.4881, 0.1594, 0.5327], ["P", "2i", 0.4794, 0.6381, 0.5127], ["P", "2i", 0.4849, 0.1471, 0.0131], ["P", "2i", 0.4925, 0.8862, 0.7923], ["P", "2i", 0.5002, 0.6278, 0.2487]], "relaxed_in": "r²SCAN+rVV10", "starting_structure": "a calculated one from the Materials Project"}, "values": {"mean_charges_e": {"Cu": 0.29, "P": -0.03}, "charges_of_unlike_sites_e": {"P1": 0.0, "P2": 0.03, "P3": -0.06, "P4": -0.09, "P5": 0.0, "P6": 0.0, "P7": 0.0, "P8": 0.01, "P9": 0.03, "P10": -0.1, "P11": -0.14, "P12": -0.08, "P13": 0.03, "P14": 0.0, "P15": -0.02, "P16": -0.06, "P17": -0.02, "P18": -0.01, "P19": -0.08, "P20": 0.0}, "mean_basin_volumes_Å3": {"Cu": 14.5, "P": 20.8}}, "ground_state": {"method": "r²SCAN+rVV10", "program": "our DFT code", "energy_above_hull_meV_per_atom": 0, "magnetic_order": "none"}, "run_times": {"this_property": ["Our DFT code, r²SCAN+rVV10 single point with Bader charges (44 atoms, 54 k-points): 58 s on 16 vCPUs (AMD EPYC)."]}}